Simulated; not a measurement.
{"formula": "Ti3AlB4", "space_group": "Pmmm", "property": "electric field gradients and quadrupole couplings", "method": {"name": "r²SCAN", "program": "dft", "known_error": "In our tests on 74 crystals, 83 quadrupole couplings of various elements lay typically 10% from the measured ones, and within 25% four times in five, though small ones can be far off."}, "notes": ["The gradients are for atoms at rest. Vzz is the tensor's principal value of largest size. A coupling is the size of eQVzz/h, for the isotope's tabulated quadrupole moment Q (Stone, IAEA, INDC(NDS)-0833, 2021). A site's number counts its element's sites in the structure's order."], "values": {"sites": {"Ti1": {"Vzz_1e21_V_per_m2": 1.74, "asymmetry": 0.28, "isotope": "49Ti", "quadrupole_coupling_size_MHz": 10.4, "highest_NQR_line_MHz": 2.21}, "Ti2": {"Vzz_1e21_V_per_m2": -1.58, "asymmetry": 0.19, "isotope": "49Ti", "quadrupole_coupling_size_MHz": 9.45, "highest_NQR_line_MHz": 2.02}, "Al": {"Vzz_1e21_V_per_m2": -0.48, "asymmetry": 0.1, "Vzz_axis": "along c (towards a neighbouring B)", "isotope": "27Al", "quadrupole_coupling_size_MHz": 1.69, "highest_NQR_line_MHz": 0.506}, "B1": {"Vzz_1e21_V_per_m2": 0.48, "asymmetry": 0.43, "isotope": "11B", "quadrupole_coupling_size_MHz": 0.472, "highest_NQR_line_MHz": 0.243}, "B2": {"Vzz_1e21_V_per_m2": 0.1, "asymmetry": 0.07, "isotope": "11B", "quadrupole_coupling_size_MHz": 0.1, "highest_NQR_line_MHz": 0.05}}}, "structure": {"cell": {"a": 3.03, "b": 3.289, "c": 8.229}, "sites": [["Ti", "1a", 0, 0, 0], ["Ti", "2s", 0.5, 0, 0.3046], ["Al", "1g", 0, 0.5, 0.5], ["B", "2r", 0, 0.5, 0.2152], ["B", "2t", 0.5, 0.5, 0.1079]], "relaxed_in": "r²SCAN", "starting_structure": "a calculated one, made by putting other elements into a structure from the Materials Project or the Crystallography Open Database and relaxing it with the learned potential PET-OMat"}, "ground_state": {"method": "r²SCAN", "program": "dft", "energy_above_hull_meV_per_atom": 38, "magnetic_order": "none"}, "notes_on_the_results": {"notes": ["By Löwdin's projections, Al's p orbital along the axis of Vzz holds 0.69 electrons, and the two across it 0.84 each on average. These counts move charge from anions to cations, so they compare only between sites with like neighbours, and to about 0.03 electron. In our tests an imbalance of under 0.2 electron followed the gradient poorly.", "At Ti1, Ti2, B1 and B2, a coarser mesh of k-points may change the gradient by up to a quarter, or by 0.04 × 10²¹ V/m² where it is small."]}, "run_times": {"this_property": ["r²SCAN single point with electric field gradients, 2 runs (8 atoms): 7 s (2,340 k-points) and 12 s (4,522 k-points) on 16 vCPUs (AMD EPYC).", "r²SCAN single point (8 atoms, 1,056 k-points): 18 s on 4 vCPUs (AMD EPYC).", "Together these used 6.3 vCPU-minutes."]}}